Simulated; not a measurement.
{"formula": "TlBeF3", "space_group": "Pnma", "property": "electric field gradients and quadrupole couplings", "method": {"name": "r²SCAN", "program": "dft", "known_error": "In our tests on 74 crystals, 83 quadrupole couplings of various elements lay typically 10% from the measured ones, and within 25% four times in five, though small ones can be far off."}, "notes": ["The gradients are for atoms at rest. Vzz is the tensor's principal value of largest size. A coupling is the size of eQVzz/h, for the isotope's tabulated quadrupole moment Q (Stone, IAEA, INDC(NDS)-0833, 2021). A site's number counts its element's sites in the structure's order.", "Spin–orbit coupling is left out, which can move the gradients at and beside Tl. In our tests it moved some heavy elements' by next to nothing, and Bi's in Bi₂Se₃ by over half.", "We haven't compared a gradient at Tl with measurement, so the known error doesn't cover it.", "The remaining notes are on the crystal's structure and ground state.", "Without spin–orbit coupling, the gap in r²SCAN of a halide of Tl or Pb is typically about 10% too narrow.", "With spin–orbit coupling a gap in r²SCAN is usually too narrow, so it needn't be nearer the real one than the gap without."], "caution": "Some of these results are doubtful; see the notes after them.", "structure": {"cell": {"a": 4.628, "b": 5.846, "c": 11.444}, "sites": [["Tl", "4c", 0.2294, 0.25, 0.1098], ["Be", "4c", 0.3208, 0.25, 0.8283], ["F", "4c", 0.1519, 0.25, 0.7083], ["F", "8d", 0.242, 0.5344, 0.3983]], "relaxed_in": "r²SCAN", "starting_structure": "a calculated one from the Alexandria database"}, "values": {"sites": {"Tl": {"Vzz_1e21_V_per_m2": 1.08, "asymmetry": 0.89}, "Be": {"Vzz_1e21_V_per_m2": -0.28, "asymmetry": 0.95, "Vzz_axis": "along b", "isotope": "9Be", "quadrupole_coupling_size_MHz": 0.356, "highest_NQR_line_MHz": 0.203}, "F1": {"Vzz_1e21_V_per_m2": 8.36, "asymmetry": 0.25}, "F2": {"Vzz_1e21_V_per_m2": 4.64, "asymmetry": 0.22}}}, "ground_state": {"method": "r²SCAN", "program": "dft", "energy_above_hull_meV_per_atom": 0, "magnetic_order": "none"}, "notes_on_the_results": {"notes": ["Where the asymmetry is near 1, Vzz's sign and axis say little."]}, "run_times": {"this_property": ["r²SCAN single point with electric field gradients (20 atoms, 140 k-points): 35 s on 4 vCPUs (Intel Xeon)."]}}